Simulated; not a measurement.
{"formula": "KGdW2O8", "space_group": "C2/c", "property": "Bader charges", "method": {"name": "r²SCAN, with Bader's analysis of the density", "program": "our DFT code", "known_error": "In our tests on over 100 crystals, our DFT code's and VASP's mean charges of an element differed by 0.01 e in the median, and by about 0.3 e at most, in perchlorates, where our DFT code's match a calculation with all the electrons."}, "notes": ["Sites are numbered by element in the order of the structure's list, and are given only where an element's atoms differ by 0.05 e or more.", "A Bader charge is not an oxidation state: in a salt it's usually smaller, and in an alloy it also counts how the atoms share the space.", "Our own script averages the atoms' charges, and gives any maximum of the density on a bond between two like atoms of a non-metal or metalloid to those atoms.", "The values leave out spin–orbit coupling.", "The remaining notes are on the crystal's structure and ground state.", "A real form can lie above another if it is made at high pressure or temperature. DFT can also misrank two forms, as r²SCAN puts rutile above anatase, and hcp Co above bcc.", "In a wide-gap oxide of Ti, V, Nb, Ta, Mo or W, the gap in r²SCAN is typically 0 to 15% below the measured edge of absorption, by our tests.", "r²SCAN can choose the wrong magnetic order, or give one to a crystal that really has none."], "caution": "The crystal's structure or ground state is in some doubt; see the notes after the results.", "values": {"mean_charges_e": {"K": 0.88, "Gd": 2.26, "W": 3.1, "O": -1.17}, "charges_of_unlike_sites_e": {"O1": -1.25, "O2": -1.11, "O3": -1.09, "O4": -1.22}, "mean_basin_volumes_Å3": {"K": 18.7, "Gd": 14.0, "W": 9.0, "O": 13.8}}, "structure": {"cell": {"a": 8.372, "b": 10.141, "c": 7.587, "beta": 90.9}, "sites": [["K", "4e", 0, 0.1828, 0.25], ["Gd", "4e", 0, 0.7528, 0.25], ["W", "8f", 0.1929, 0.5004, 0.4828], ["O", "8f", -0.0043, 0.3801, 0.0195], ["O", "8f", 0.1764, 0.1238, 0.9266], ["O", "8f", 0.1728, 0.1299, 0.5662], ["O", "8f", 0.1825, 0.4351, 0.7522]], "relaxed_in": "r²SCAN", "starting_structure": "a calculated one from the Materials Project"}, "ground_state": {"method": "r²SCAN", "program": "our DFT code", "energy_above_hull_meV_per_atom": 6, "magnetic_order": "ferromagnetic", "kind_of_order_is_decided_in_this_method": false}, "notes_on_the_results": {"notes": ["The remaining notes are on the crystal's structure and ground state.", "The crystal lies 6 meV per atom above another structure of this formula, one built by analogy with a form of KSmW₂O₈, in space group C2/m.", "The magnetic order is undecided, since the lowest states are too close to rank with confidence."]}, "run_times": {"this_property": ["Our DFT code, r²SCAN single point with Bader charges (24 atoms, 128 k-points, spin-polarised): 71 s on 16 vCPUs (AMD EPYC)."]}}